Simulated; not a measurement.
{"formula": "NaLiHg2Cl6", "space_group": "R-3", "property": "effective masses", "method": {"name": "r²SCAN+rVV10 without spin–orbit coupling or phonons, as the bare bands' conductivity masses, averaged over each edge's carriers at 300 K", "program": "The DFT code and BoltzTraP2 26.3.1", "known_error": "In our tests against HSE06 with spin–orbit coupling, r²SCAN's mean masses were 8% off for the electrons of 12 semiconductors and 13% off for the holes of nine, which were mostly too light."}, "notes": ["A carrier's mass is the harmonic mean over directions.", "The distance to the next band is the least at one k-point, among the states within 0.1 eV of the edge.", "Spin–orbit coupling on its heavy atoms can change the masses markedly.", "Coordinates of k are in the reciprocal axes of the conventional cell.", "The remaining notes are on the crystal's structure and ground state.", "The gap of a halide in r²SCAN+rVV10 is typically 25 to 35% too narrow, by our tests."], "caution": "Some of these results are doubtful; see the notes after them.", "values": {"electron_mass_mₑ": 0.58, "electron_masses_by_direction_mₑ": {"in the ab plane": 0.51, "along c": 0.77}, "electron_density_of_states_mass_mₑ": 0.56, "effective_density_of_conduction_states_at_300_K_per_cm3": 1.1e+19, "conduction_bottom_at": "Γ", "distance_to_the_next_conduction_band_eV": 0.68, "hole_mass_mₑ": 2.2, "hole_masses_by_direction_mₑ": {"in the ab plane": 1.6, "along c": 18}, "hole_density_of_states_mass_mₑ": 8.0, "effective_density_of_valence_states_at_300_K_per_cm3": 5.7e+20, "valence_top_at": "near k = (0.03, 0.07, 0.32)", "distance_to_the_next_valence_band_eV": 0.0}, "structure": {"cell": {"a": 6.758, "c": 17.691}, "sites": [["Na", "3a", 0, 0, 0], ["Li", "3b", 0, 0, 0.5], ["Hg", "6c", 0, 0, 0.2504], ["Cl", "18f", 0.0169, 0.37, 0.2483]], "relaxed_in": "r²SCAN+rVV10", "starting_structure": "a calculated one from the Alexandria database"}, "ground_state": {"method": "r²SCAN+rVV10", "program": "dft", "energy_above_hull_meV_per_atom": 30, "magnetic_order": "none"}, "notes_on_the_results": {"notes": ["With spin–orbit coupling the valence top is at Γ, so the holes' masses may differ from these."]}, "run_times": {"this_property": ["r²SCAN+rVV10 single point with band energies, 2 runs (10 atoms, 50 k-points): 17 s (bands at 40 k-points) and 18 s (bands at 1 k-point) on 4 vCPUs (Intel Xeon).", "r²SCAN+rVV10 single point with band energies, 4 runs (10 atoms, 50 k-points): from 11 s (bands at 245 k-points) to 24 s (bands at 320 k-points) on 16 vCPUs (Intel Xeon), summing to 60 s.", "BoltzTraP2, band interpolation and Boltzmann transport (10 atoms, 8 bands, 529 irreducible k-points): 8 s on 4 vCPUs (AMD EPYC).", "Together these used 19 vCPU-minutes."]}}